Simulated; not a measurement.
{"formula": "C34H18O20Sr5", "space_group": "P-1", "property": "pair of antisites", "of": {"defect": "C and O on each other's sites", "ends_as": "another defect, in which an exchanged atom lies far from the site that it was given", "charge": 0}, "method": {"name": "r²SCAN+rVV10 supercell, relaxed in a fixed cell", "program": "dft", "known_error": "It wasn't checked against measurement; in our tests larger cells changed it by up to 0.52 eV, and may change it by more where the two atoms aren't neighbours or leave their sites."}, "notes": ["Two nearby atoms of unlike elements, from among C and O, were exchanged in a supercell of 154 atoms that repeats every 10.8 Å, and all atoms were relaxed in the fixed cell.", "Only the neutral defect was calculated, though in a crystal with a gap a charged one may cost less.", "An element's sites are numbered in the order in which the structure lists them.", "The remaining notes are on the crystal's structure and ground state.", "The gap in r²SCAN+rVV10 is typically 20 to 30% too narrow, by our tests."], "values": {"energy_to_exchange_two_nearby_atoms_eV": 3.0}, "structure": {"cell": {"a": 6.954, "b": 10.148, "c": 12.322, "alpha": 91.33, "beta": 89.66, "gamma": 104.2}, "sites": [["Sr", "1a", 0, 0, 0], ["Sr", "2i", 0.1247, 0.3787, 0.1169], ["Sr", "2i", 0.4315, 0.7898, 0.0553], ["H", "2i", -0.0242, 0.1832, 0.6701], ["H", "2i", 0.0758, 0.3114, 0.4973], ["H", "2i", 0.1111, 0.8757, 0.6317], ["H", "2i", 0.1901, 0.1529, 0.3756], ["H", "2i", 0.2644, 0.8266, 0.4574], ["H", "2i", 0.3052, 0.5359, 0.5063], ["H", "2i", 0.3699, 0.6419, 0.3557], ["H", "2i", 0.4303, 0.641, 0.6842], ["H", "2i", 0.3846, 0.1855, 0.5471], ["C", "2i", 0.0724, 0.285, 0.6711], ["C", "2i", 0.0831, 0.2616, 0.8699], ["C", "2i", 0.1298, 0.3547, 0.5759], ["C", "2i", 0.1406, 0.344, 0.7714], ["C", "2i", 0.2594, 0.4827, 0.5807], ["C", "2i", 0.2649, 0.8706, 0.6285], ["C", "2i", 0.2681, 0.4745, 0.7765], ["C", "2i", 0.2797, 0.92, 0.8279], ["C", "2i", 0.2963, 0.5719, 0.2898], ["C", "2i", 0.31, 0.1015, 0.1758], ["C", "2i", 0.3273, 0.5507, 0.8817], ["C", "2i", 0.3288, 0.5417, 0.6803], ["C", "2i", 0.3508, 0.8426, 0.5315], ["C", "2i", 0.3418, 0.1439, 0.3763], ["C", "2i", 0.3757, 0.892, 0.7238], ["C", "2i", 0.4262, 0.1151, 0.2782], ["C", "2i", 0.4519, 0.1642, 0.4712], ["O", "2i", 0.0888, 0.8146, 0.1245], ["O", "2i", 0.1521, 0.1408, 0.1759], ["O", "2i", 0.1918, 0.5473, 0.9528], ["O", "2i", 0.1948, 0.457, 0.3138], ["O", "2i", 0.205, 0.8214, 0.8887], ["O", "2i", 0.2115, 0.2677, 0.9442], ["O", "2i", 0.2736, 0.0406, 0.848], ["O", "2i", 0.3235, 0.6153, 0.1938], ["O", "2i", 0.3738, 0.0515, 0.091], ["O", "2i", 0.5008, 0.6222, 0.8942]], "relaxed_in": "r²SCAN+rVV10", "starting_structure": "a measured one from the Crystallography Open Database"}, "ground_state": {"method": "r²SCAN+rVV10", "program": "dft", "energy_above_hull_meV_per_atom": 165, "magnetic_order": "none"}, "notes_on_the_results": {"notes": ["The cheapest pair that stays exchanged is C3–O4 (3.54 Å), whose exchange takes 3.00 eV.", "The exchanged C ends 1.9 Å from the site that it was given, so the energy is that of what the swap turns into, and not of a plain pair of antisites. The distances that shorten by 0.4 Å or more, to under 3.6 Å, are 1 C–H from 4.04 to 1.08 Å, 1 C–C from 3.56 to 1.50 Å, 1 H–Sr from 4.02 to 3.44 Å, 1 C–C from 3.61 to 2.53 Å, 1 C–O from 3.54 to 2.38 Å, 1 C–C from 3.27 to 2.56 Å and 30 more, which may include new bonds. In all, 3 H and 1 C move by 0.8 to 2.0 Å.", "The crystal's gap in r²SCAN+rVV10 is 3.79 eV, and the swap leaves 4.0 electrons in it, about 1.1 eV above the valence band, and 2.0 empty states in it, about 3.4 eV above the valence band. Further filled levels lie up to about 0.3 eV above the valence band.", "A learned potential (PET-OMat) gave DFT its first guesses, and found no other low minimum by pushing the atoms around this pair, leaving aside any in which it goes back. Also relaxed: C11–O3 (1.28 Å), 0.04 eV higher; C13–O8 (4.69 Å), 1.79 eV higher; C5–O4 (3.32 Å), 1.82 eV higher; C1–O8 (3.55 Å), 1.85 eV higher; C11–O3 (4.05 Å), 4.72 eV higher; C8–O5 (1.27 Å), 5.70 eV higher. C9–O4 (1.25 Å), C8–O7 (1.25 Å), C11–O10 (1.25 Å), C10–O2 (1.26 Å) and C2–O1 (1.26 Å) don't count, since on relaxing one of the two atoms goes back to its own site. But the exchange of C9–O4 (1.25 Å) then leaves another defect, with an atom of C 1.6 Å from the nearest C site. That takes only about 2.0 eV, on the relaxation's k-points and with no further check, so the crystal may disorder more easily than its swap suggests. C11–O3 (4.05 Å), which is much dearer, fails a check, so its own energy is unsure. Of the 80 atoms over 5.1 Å away, it moves 1 by more than the 0.5 Å that is allowed. The largest such move is H's 0.52 Å, so the supercell may be too small for it, or the crystal unstable. Further pairs were relaxed only with that potential, which puts C17–O8 (4.73 Å), C14–O8 (6.02 Å), C5–O4 (3.59 Å) and 234 more higher, though it can misrank them, but can't rule out C17–O2 (4.18 Å), C9–O8 (1.27 Å) and C9–O10 (3.48 Å). The relaxation kept any symmetry that the pair has, which may be all that stops its atoms from going back."]}, "run_times": {"this_property": ["Choice of a supercell, 2 runs: 1 to 2 s each on 16 vCPUs.", "The learned potential PET-OMat, relaxations of a supercell with an antisite pair, 2 runs (154 atoms): 9.2 min (15 defect positions) and 71 min (237 defect positions) on 16 vCPUs.", "r²SCAN+rVV10 relaxation in a fixed cell, 20 runs (154 atoms, 4 k-points): from 32 s (7 steps) to 4.6 min (spin-polarised, 29 steps) on 16 vCPUs, summing to 33 min.", "r²SCAN+rVV10 single point, 28 runs: from 10 s (77 atoms, 8 k-points) to 2.0 min (154 atoms, 4 k-points, spin-polarised) on 16 vCPUs, summing to 23 min.", "Together these used 36 vCPU-hours.", "Its runs, timed or not, include those on the perfect crystal."]}}